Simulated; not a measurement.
{"formula": "CuZnP2O7", "space_group": "P-1", "property": "magnetic ground state among collinear orders", "method": {"name": "r²SCAN+U (U = 3 eV on Cu)", "program": "dft", "known_error": "It can choose the wrong order, or give one to a crystal that really has none, and on three antiferromagnets of divalent Cu in our tests, r²SCAN with a U made the strongest coupling 1.3 to 1.9 times the measured one. Its competing phases and elements may have used any of our builds. Put on one zero, their energies agreed within 0.13 meV per atom in nine of ten, but about one magnetic run in fifty ended in another state."}, "notes": ["The moments are spins alone, and a site's is that within a sphere whose radius is about 0.4 of its atom's shortest bond.", "A label such as O1 counts that element's sites, in the structure's order.", "In our tests on ten oxides and oxychlorides of divalent Cu, the gap in r²SCAN with a U missed measured ones by 0.4 eV on average, and was from 1.0 too narrow to 0.4 too wide."], "caution": "Some of these results are doubtful; see the notes after them.", "values": {"magnetic_order": "antiferromagnetic", "kind_of_order_is_decided_in_this_method": true, "net_moment_μB_per_formula_unit": 0.0, "site_moments_μB": {"Cu": [0.76, -0.76], "O1": [0.03, -0.03], "O2": [0.04, -0.04], "O3": [0.04, -0.04], "O5": [0.04, -0.04]}, "list_of_orders": [{"order": "the ground state's order (spins opposed in all of the Cu–Cu pairs at 3.22 Å, none at 5.28 Å, all at 5.31 Å and none at 5.64 Å)", "energy_meV_per_magnetic_atom": -3.5}, {"order": "spins opposed in all of the Cu–Cu pairs at 3.22 Å, all at 5.28 Å, none at 5.31 Å and all at 5.64 Å", "energy_meV_per_magnetic_atom": -3.4}, {"order": "spins opposed in none of the Cu–Cu pairs at 3.22 Å, none at 5.28 Å, all at 5.31 Å and none at 5.64 Å", "energy_meV_per_magnetic_atom": -3.4}, {"order": "spins opposed in none of the Cu–Cu pairs at 3.22 Å, all at 5.28 Å, none at 5.31 Å and all at 5.64 Å", "energy_meV_per_magnetic_atom": -3.3}, {"order": "parallel spins", "energy_meV_per_magnetic_atom": 0}]}, "structure": {"cell": {"a": 6.286, "b": 6.081, "c": 7.079, "alpha": 76.26, "beta": 69.54, "gamma": 80.81}, "sites": [["Cu", "2i", 0.0937, 0.1605, 0.2774], ["Zn", "2i", 0.2846, 0.4406, 0.6999], ["P", "2i", 0.2102, 0.6574, 0.2651], ["P", "2i", 0.3604, 0.9012, 0.8262], ["O", "2i", 0.0675, 0.4887, 0.2425], ["O", "2i", 0.0502, 0.8453, 0.3583], ["O", "2i", 0.215, 0.7662, 0.7652], ["O", "2i", 0.246, 0.1322, 0.8682], ["O", "2i", 0.3952, 0.1001, 0.3097], ["O", "2i", 0.3699, 0.5428, 0.3861], ["O", "2i", 0.3769, 0.7516, 0.0447]], "relaxed_in": "r²SCAN+U (U = 3 eV on Cu)", "starting_structure": "a calculated one from the Materials Project"}, "ground_state": {"method": "r²SCAN+U", "program": "dft", "energy_above_hull_meV_per_atom": 10}, "notes_on_the_results": {"notes": ["By their coarse meshes of k-points, the list's energies can be several meV off.", "The crystal's relaxation moved far from the starting structure.", "The crystal lies 10 meV per atom above another structure of this formula, one from the Materials Project in space group P-1 too but with its atoms arranged differently.", "Spins are opposed in all of the Cu–Cu pairs at 3.22 Å. The spins form alternating (1 −1 2) layers, 2.6 Å apart.", "This is the lowest state found from 17 collinear starts. The list's distances and energies, per Cu, are from rougher runs with fewer k-points, on the structure relaxed from parallel spins. With the full k-points, and relaxed only where that promised a gain, this state lies 3.5 meV per Cu below parallel spins. Relaxing this order promised next to no gain, so its structure is the one to which the parallel start relaxed. The list leaves out further states, from −2.6 up.", "The electrons with a U may settle in several states, and this is the lowest that a search found in this cell."]}}